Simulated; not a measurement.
{"material": "GaN with B on 16.7% of the cation sites, as a (0001) film at -3% biaxial strain", "series": ["GaN with 8 X on cation sites, in a cell of 48 formula units, as a film at -3% strain: the element X changes", "Wurtzites with 8 B on cation sites, in a cell of 48 formula units, as a film at -3% strain: the host changes", "GaN with n B on cation sites, in a cell of 48 formula units, as a film at -3% strain: the number n changes", "GaN with 8 B on cation sites, in a cell of 48 formula units, as a film: the strain changes"], "method": "Plane-wave PAW DFT in our DFT code, with static nuclei, in a neutral periodic cell of 48 formula units, Ga40B8N48. Structures were searched with the learned potential PET-MAD, which also proposed the steps, and relaxed on r²SCAN+rVV10's forces at the k-point (¼, ¼, ¼). Values in r²SCAN, PBEsol and LDA are each relaxed again in that functional, on its own lattice, and HSE06's are single points on the r²SCAN+rVV10 structures. Energies, gaps and charges are taken on four k-points that include Γ, after a search for lower electronic states, which also tries spin in the main method, and in the others if the gap is narrow. A gap is between the last filled and the first empty level there, a defect's included. The smooth cutoff is centred at 570 eV, or 510 eV in HSE06. The film is a bulk cell with no surfaces, whose plane is held at this strain from the same composition's stress-free wurtzite phase (positive is tensile). Its height is free. The cations are in one fixed quasi-random arrangement. Coordinations are Hoppe's effective ones, with their weighted bond lengths. The dopants' and vacancies' sites aren't searched again in the reversed state, so it can differ in energy. Uniform reversal is a climbing elastic band on which the columns of atoms along c are held in step. The atoms are otherwise free. A barrier is its top over the starting state. That top wasn't tested for a second unstable direction, so a lower way may lie beside it. The polarisation is half the charge that a reversal moves along c, by Berry phases. Those phases, and the images' and the reversed state's energies, are at (¼, ¼, ¼). The steepest slope is the field along c at which the band's own path would run downhill throughout. Nothing is relaxed in a field, so it only estimates the intrinsic coercive field. Real films switch by nuclei and moving walls, at lower fields. The free path holds no atoms, and its barrier depends on the cell's size. It was searched with PET-MAD, on which its way between the saddles rests. The other methods have only the saddle that is highest in the main one.", "known_errors": ["The checks against measurements give mean differences, for r²SCAN+rVV10 unless another method is named. Our marks were set beforehand. A value's is in brackets, and changes between compositions or stresses have to be within 50% of their size, with 80% going the right way.", "The polarisation, against the remanent one of AlScN, AlBN, AlYN, AlGdN, GaScN and ZnMgO films: 7% off on 15 values (mark 10%); the changes are 37% off; 6 of 6 go the right way. This met our marks.", "The steepest slope of a uniform reversal's energy against its polarisation, in stress-free cells, against alloy films' coercive fields: 4.0 times as large on 9 values (mark 50%). This missed our marks. In clamped AlScN it's 6 times. Films switch by nuclei and moving walls.", "That slope's relative changes, against those of coercive fields: the changes are 39% off; 12 of 14 go the right way. This met our marks.", "Barriers have no measured values. Other dopants weren't checked, nor the effects of vacancies.", "VASP's r²SCAN+rVV10 differs by 1% on 6 barriers (of 228 meV per formula unit on average).", "In undoped crystals, on 24 barriers (of 409 meV per formula unit on average), the differences from the RPA are 3% for r²SCAN+rVV10, 4% for r²SCAN, 8% for PBEsol, 4% for LDA and 2% for HSE06.", "The free path is searched twice, the second time harder, and the lower sound one is kept. ", "Our DFT code warns that the Berry phases' mesh is coarse, but 2×2×4 k-points changed 7 polarisations by 0.2% at most.", "Another quasi-random arrangement of the dopants changed 12 uniform barriers by 4% on average, and 19 meV per formula unit at most."], "starting_state": {"r²SCAN+rVV10": {"a_A": 2.978, "c_A": 5.117, "c_over_a": 1.718, "mean_u": 0.3719, "least_and_most_buckling_of_a_column_A": [0.27, 0.87], "volume_per_cation_site_A3": 19.65, "by_element": {"Ga": {"coordination": 4.0, "bond_A": 1.906, "bader_charge_e": 1.67}, "B": {"coordination": 3.8, "bond_A": 1.594, "bader_charge_e": 2.25}, "N": {"coordination": 3.3, "bond_A": 1.798, "bader_charge_e": -1.76}}, "mean_stress_in_the_plane_GPa": -16.7}, "gap_eV": {"r²SCAN+rVV10": 2.84, "HSE06": 3.78}}, "uniform_reversal": {"by the layered hexagonal structure": {"motion": "Each buckled layer flattens, and buckles the other way.", "barrier_meV_per_formula_unit": {"r²SCAN+rVV10": 465.2, "r²SCAN": 429.6, "PBEsol": 452.5, "LDA": 491.8, "HSE06": 431.1}, "polarisation_uC_per_cm2": {"r²SCAN+rVV10": 153.7, "r²SCAN": 152.5, "PBEsol": 153.9, "LDA": 157.4}, "steepest_slope_as_a_field_there_and_back_MV_per_cm": {"r²SCAN+rVV10": [47.9, 46.1], "r²SCAN": [44.7, 42.7], "PBEsol": [48.9, 46.7], "LDA": [54.6, 52.0]}, "reversed_state's_energy_meV_per_formula_unit": {"r²SCAN+rVV10": 5.0, "r²SCAN": 5.2, "PBEsol": 4.9, "LDA": 4.6}, "r²SCAN+rVV10": {"anions'_mean_travel_against_the_cations_A": 1.314, "effective_charge_of_an_anion_over_that_travel_e": -2.87, "images": {"charge_switched_uC_per_cm2": [0.0, 1.1, 5.9, 14.4, 25.7, 38.2, 51.1, 63.8, 76.9, 88.9, 101.0, 114.9, 132.5, 157.1, 161.0, 166.6, 182.3, 194.6, 205.8, 216.6, 227.2, 238.1, 249.8, 262.0, 274.8, 287.3, 298.5, 305.2, 307.4], "energy_meV_per_formula_unit": [0.0, 6.8, 34.7, 83.9, 149.2, 216.8, 279.7, 333.2, 377.9, 408.4, 430.7, 449.8, 463.3, 466.0, 466.4, 466.5, 463.6, 455.7, 441.6, 420.3, 391.1, 353.0, 305.2, 249.2, 184.7, 116.7, 53.8, 16.2, 5.0], "largest_force_left_eV_per_A": 0.07}}, "top": {"r²SCAN+rVV10": {"a_A": 2.978, "c_A": 5.913, "c_over_a": 1.986, "mean_u": 0.512, "least_and_most_buckling_of_a_column_A": [-0.1, -0.06], "volume_per_cation_site_A3": 22.71, "by_element": {"Ga": {"coordination": 3.2, "bond_A": 1.847, "bader_charge_e": 1.66}, "B": {"coordination": 3.0, "bond_A": 1.465, "bader_charge_e": 2.29}, "N": {"coordination": 2.5, "bond_A": 1.696, "bader_charge_e": -1.76}}, "mean_stress_in_the_plane_GPa": -15.1}, "gap_eV": {"r²SCAN+rVV10": 2.34, "HSE06": 3.2}}}}, "lowest_free_path_found": {"search": "PET-MAD relaxed 10 paths, towards 1 reversed state. The one that was kept, by its r²SCAN+rVV10 top, began as the route by the layered hexagonal structure, taken by single columns. It has 22 high summits in PET-MAD, of which r²SCAN+rVV10 refined 1.", "barrier_meV_per_formula_unit": {"r²SCAN+rVV10": 118.8, "r²SCAN": 110.3, "PBEsol": 115.0, "LDA": 124.9, "HSE06": 107.7}, "r²SCAN+rVV10": {"barrier_eV_per_cell": 5.7, "barrier_over_the_lowest_uniform_one": 0.26, "columns_at_the_top": {"under a fifth of the way": 10, "on their way": 2, "over four fifths of the way": 12}}, "top": {"r²SCAN+rVV10": {"a_A": 2.978, "c_A": 5.282, "c_over_a": 1.774, "mean_u": 0.5203, "least_and_most_buckling_of_a_column_A": [-0.87, 0.83], "volume_per_cation_site_A3": 20.29, "by_element": {"Ga": {"coordination": 3.9, "bond_A": 1.901, "bader_charge_e": 1.67}, "B": {"coordination": 3.6, "bond_A": 1.567, "bader_charge_e": 2.26}, "N": {"coordination": 3.2, "bond_A": 1.781, "bader_charge_e": -1.77}}, "mean_stress_in_the_plane_GPa": -16.8}, "gap_eV": {"r²SCAN+rVV10": 2.78, "HSE06": 3.72}}}, "changes": {"from": "GaN with B on 16.7% of the cation sites, as a (0001) film at 0% biaxial strain", "the barrier to uniform reversal by the layered hexagonal structure, in meV per formula unit": {"r²SCAN+rVV10": 49.2, "r²SCAN": 32.6, "PBEsol": 42.5, "LDA": 54.8, "HSE06": 29.1, "methods_agree_on_the_sign": "yes"}, "the barrier on the lowest free path found, in meV per formula unit": {"r²SCAN+rVV10": 7.2, "r²SCAN": 6.1, "PBEsol": 6.7, "LDA": 7.7, "HSE06": 5.7, "methods_agree_on_the_sign": "yes"}, "the polarisation that reverses by the layered hexagonal structure, in μC/cm²": {"r²SCAN+rVV10": 11.6, "r²SCAN": 11.2, "PBEsol": 11.7, "LDA": 11.8, "methods_agree_on_the_sign": "yes"}}, "r²SCAN+rVV10_structure_at_the_top_by_the_layered_hexagonal_structure": {"cell_A": [[8.934, 0.0, 0.0], [0.0, 10.317, 0.0], [0.0, 0.0, 11.827]], "fractional_positions": {"Ga": "0.9903 0.9972 0.9800; 0.1662 0.2523 0.0126; 0.9699 0.1776 0.1948; 0.1558 0.4261 0.1987; 0.0003 0.0010 0.4161; 0.1633 0.2478 0.4498; 0.0299 0.1654 0.7128; 0.1953 0.4283 0.7350; 0.9927 0.5002 0.9749; 0.1763 0.7364 0.0160; 0.9731 0.6638 0.2086; 0.1635 0.9130 0.1850; 0.9905 0.4978 0.4159; 0.1715 0.7475 0.4129; 0.0351 0.6668 0.6925; 0.1955 0.9078 0.7404; 0.3564 0.9933 0.9874; 0.5363 0.2415 0.0091; 0.3354 0.1622 0.1930; 0.4971 0.4328 0.2492; 0.4645 0.2502 0.4573; 0.3529 0.1856 0.7844; 0.3579 0.4991 0.9957; 0.5210 0.7546 0.9430; 0.4977 0.8933 0.2331; 0.4640 0.7458 0.5044; 0.5048 0.9198 0.7287; 0.8419 0.2332 0.9136; 0.6577 0.1747 0.2568; 0.6413 0.9976 0.4899; 0.8305 0.2534 0.4800; 0.6521 0.1826 0.6700; 0.8470 0.4186 0.6712; 0.6714 0.4867 0.9260; 0.8452 0.7550 0.9236; 0.8066 0.9048 0.2298; 0.6361 0.5014 0.5009; 0.8255 0.7477 0.4749; 0.6743 0.6652 0.7040; 0.8530 0.9250 0.6678", "B": "0.3140 0.9953 0.4711; 0.5051 0.4293 0.7177; 0.3405 0.6584 0.2146; 0.3145 0.4995 0.4533; 0.3585 0.6612 0.7332; 0.6785 0.9966 0.9514; 0.8106 0.4276 0.2208; 0.6516 0.6535 0.2173", "N": "0.9837 0.9930 0.2271; 0.1592 0.2478 0.1891; 0.9848 0.1788 0.4084; 0.1807 0.4231 0.4302; 0.0403 0.9957 0.6805; 0.1684 0.2630 0.7851; 0.9853 0.1684 0.0111; 0.1704 0.4306 0.0150; 0.9610 0.4840 0.2318; 0.1894 0.7317 0.2102; 0.9812 0.6776 0.3983; 0.1846 0.9242 0.4331; 0.0307 0.4963 0.6704; 0.2169 0.7313 0.7292; 0.9855 0.6713 0.0144; 0.1658 0.9143 0.0034; 0.3470 0.9887 0.1768; 0.4775 0.2556 0.2679; 0.3115 0.1358 0.4921; 0.4577 0.4308 0.4553; 0.3505 0.0071 0.7956; 0.4906 0.2885 0.7097; 0.3495 0.1733 0.9969; 0.5342 0.4156 0.0228; 0.3268 0.5226 0.2179; 0.4958 0.7141 0.2289; 0.3081 0.6366 0.4770; 0.4517 0.9221 0.4885; 0.3752 0.5170 0.7457; 0.4889 0.7430 0.7288; 0.3560 0.6720 0.9872; 0.5485 0.9233 0.9833; 0.6514 0.0003 0.2827; 0.8020 0.2866 0.2091; 0.6469 0.1796 0.4950; 0.8276 0.4302 0.4986; 0.6647 0.0018 0.6719; 0.8470 0.2403 0.6961; 0.6733 0.1367 0.9433; 0.8498 0.4079 0.9074; 0.6800 0.5144 0.2388; 0.7789 0.7366 0.1939; 0.6529 0.6780 0.5296; 0.8342 0.9238 0.4852; 0.6514 0.4848 0.6980; 0.8594 0.7519 0.7162; 0.6799 0.6574 0.9061; 0.8187 0.9312 0.9236"}}, "run_times": ["one route's r²SCAN+rVV10 relaxations and elastic bands in our DFT code, with starts and steps from PET-MAD (96 atoms): 5,902 s on 8 vCPUs (Intel Xeon).", "a search for paths with PET-MAD, and its r²SCAN+rVV10 saddles in our DFT code, 2 runs (96 atoms): 2,208 to 10,361 s each on 16 vCPUs (AMD EPYC 9755, Intel Xeon 6975P-C).", "r²SCAN+rVV10 single points in our DFT code, with a search for lower electronic states and Bader charges (96 atoms): 390 s on 8 vCPUs (AMD EPYC).", "the phases, bands and saddle relaxed again in r²SCAN, in our DFT code, with steps from PET-MAD (96 atoms): 2,948 s on 8 vCPUs (Intel Xeon).", "r²SCAN single points in our DFT code, with a search for lower electronic states (96 atoms): 203 s on 8 vCPUs (Intel Xeon).", "the phases, bands and saddle relaxed again in PBEsol, in our DFT code, with steps from PET-MAD (96 atoms): 931 s on 8 vCPUs (AMD EPYC).", "PBEsol single points in our DFT code, with a search for lower electronic states (96 atoms): 124 s on 8 vCPUs (Intel Xeon).", "the phases, bands and saddle relaxed again in LDA, in our DFT code, with steps from PET-MAD (96 atoms): 1,646 s on 8 vCPUs (Intel Xeon).", "LDA single points in our DFT code, with a search for lower electronic states (96 atoms): 156 s on 8 vCPUs (Intel Xeon).", "HSE06 single points in our DFT code, with a search for lower electronic states (96 atoms): 1,407 s on 16 vCPUs (Intel Xeon).", "r²SCAN+rVV10 single points in our DFT code, with a search for lower electronic states and Berry phases (96 atoms): 308 s on 16 vCPUs (Intel Xeon 6975P-C).", "r²SCAN single points in our DFT code, with a search for lower electronic states and Berry phases (96 atoms): 699 s on 8 vCPUs (Intel Xeon).", "PBEsol single points in our DFT code, with a search for lower electronic states and Berry phases (96 atoms): 273 s on 8 vCPUs (AMD EPYC).", "LDA single points in our DFT code, with a search for lower electronic states and Berry phases (96 atoms): 687 s on 8 vCPUs (Intel Xeon)."]}